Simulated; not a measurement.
{"formula": "Pd7SbP2", "space_group": "I4/mmm", "property": "relaxed structure and formation energy", "method": {"name": "r²SCAN", "program": "dft", "known_error": "On compounds other than oxides and halides in our tests, it missed measured formation enthalpies by 0.06 eV per atom and volumes by 1.6% on average. Its competing phases and elements may have used any of our builds. Put on one zero, their energies agreed within 0.13 meV per atom in nine of ten, but about one magnetic run in fifty ended in another state."}, "notes": ["A learned potential took the relaxation's first steps, and DFT finished it. No distortion of lower symmetry was looked for, except any that an order of spins or orbitals brings, so the crystal may be unstable against one.", "The values with spin–orbit coupling rest on a further run, with no atom moved. All the others leave it out.", "The hull is built from a list of measured and predicted phases of these elements, in the same method. Most of those were relaxed by a learned potential and then loosely by DFT, which in a few left the potential's cell as it was.", "In our tests the cohesive energies of 22 transition metals missed by 0.4 eV per atom on average, and a compound carries its elements' errors in proportion.", "The states at the Fermi level are averaged over about 0.1 eV.", "A label such as Pd1 counts that element's sites, in the structure's order.", "Our list of phases has no other structure of this formula, so none was compared."], "structure": {"cell": {"a": 4.006, "c": 19.51}, "sites": [["Pd", "2a", 0, 0, 0], ["Pd", "4d", 0, 0.5, 0.25], ["Pd", "8g", 0, 0.5, 0.1071], ["Sb", "2b", 0, 0, 0.5], ["P", "4e", 0, 0, 0.1739]], "relaxed_in": "r²SCAN", "before_relaxation": {"source": "a calculated one from the Alexandria database", "space_group": "I4/mmm", "cell": {"a": 4.027, "c": 19.772}, "sites": [["Pd", "2a", 0, 0, 0], ["Pd", "4d", 0, 0.5, 0.25], ["Pd", "8g", 0, 0.5, 0.1074], ["Sb", "2b", 0, 0, 0.5], ["P", "4e", 0, 0, 0.1746]]}}, "values": {"formation_energy_eV_per_atom": -0.473, "energy_above_hull_meV_per_atom": 20, "cohesive_energy_eV_per_atom": 4.28, "band_gap_eV": 0.0, "states_at_fermi_level_per_eV_per_atom": 0.48, "unenhanced_sommerfeld_coefficient_mJ_per_K2_per_mol_of_atoms": 1.13, "density_g_per_cm3": 9.85, "volume_Å3_per_atom": 15.66, "magnetic_order": "none", "formation_energy_with_spin_orbit_eV_per_atom": -0.468, "band_gap_with_spin_orbit_eV": 0.0, "states_at_fermi_level_with_spin_orbit_per_eV_per_atom": 0.49, "dimensions_of_bonding": 3, "is_polar": false, "nearest_neighbours_Å": {"Pd–P": 2.39, "Pd–Sb": 2.83}, "neighbours": {"Pd1": "4 Sb at 2.83 Å and 8 Pd at 2.89 Å [cuboctahedron]", "Pd2": "4 P at 2.49 Å and 6 Pd (2 at 2.79 and 4 at 2.83 Å) [PdP₄ tetrahedron]", "Pd3": "2 P at 2.39 Å (114° apart), 7 Pd (1 at 2.79, 4 at 2.83 and 2 at 2.89 Å) and 2 Sb at 2.89 Å", "Sb": "12 Pd (4 at 2.83 and 8 at 2.89 Å) [cuboctahedron]", "P": "8 Pd (4 at 2.39 and 4 at 2.49 Å) [PPd₈ cube]"}, "lowest_mixture_of_other_formulas": [{"formula": "Pd3P", "space_group": "Pnma", "share_of_atoms": 0.8, "formation_energy_eV_per_atom": -0.509, "structure_is_from": "the Materials Project"}, {"formula": "PdSb", "space_group": "P6_3/mmc", "share_of_atoms": 0.2, "formation_energy_eV_per_atom": -0.429, "structure_is_from": "the Materials Project"}], "energy_above_that_mixture_meV_per_atom": 20}, "notes_on_the_results": {"notes": ["Through its 4 P, Pd2 shares edges with 6 Pd, and corners with 16 Pd (Pd–P–Pd 107 to 176°). Through its 2 P, Pd3 shares an edge with 1 Pd, and corners with 12 Pd (Pd–P–Pd 73 to 176°). That count leaves out Sb.", "The formation energy is relative to fcc Pd (ferromagnetic in r²SCAN, unlike the real metal; the moments lower that metal by about 10 meV per Pd atom), rhombohedral Sb and black P (measured enthalpies usually start from red P or else from white P, which lies higher).", "The relaxed crystal is itself among the listed phases, one from Alexandria.", "No lower state came from starting with parallel spins."]}, "run_times": {"relaxation_and_ground_state": ["The learned potential PET-MAD, first guess at the structure, which DFT may not use (10 atoms): 10 s on 4 vCPUs (AMD EPYC).", "r²SCAN single point, 5 runs (10 atoms): from 8 s (243 k-points, light settings) to 16 s (576 k-points) on 4 vCPUs (AMD EPYC), summing to 62 s.", "r²SCAN relaxation (10 atoms, 256 k-points, 5 steps): 10 s on 16 vCPUs (AMD EPYC).", "r²SCAN single point with band energies (10 atoms, 288 k-points, bands at 157 k-points): 9 s on 16 vCPUs (AMD EPYC).", "r²SCAN single point with density of states (10 atoms, 147 k-points, 1,176-point k-mesh for the density of states): 18 s on 4 vCPUs (AMD EPYC).", "r²SCAN+SOC single point with density of states (10 atoms, 147 k-points, 1,176-point k-mesh for the density of states): 21 s on 16 vCPUs (AMD EPYC).", "Together these used 17 vCPU-minutes."]}}